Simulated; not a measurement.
{"formula": "Rh5Pt", "space_group": "P4/mmm", "property": "relaxed structure and formation energy", "method": {"name": "r²SCAN", "program": "dft", "known_error": "On alloys and other crystals with few anions or none in our tests, it missed measured formation enthalpies by 0.05 eV per atom and volumes by 1.5% on average. Its competing phases and elements may have used any of our builds. Put on one zero, their energies agreed within 0.13 meV per atom in nine of ten, but about one magnetic run in fifty ended in another state."}, "notes": ["A learned potential took the relaxation's first steps, and DFT finished it. No distortion of lower symmetry was looked for, except any that an order of spins or orbitals brings, so the crystal may be unstable against one.", "The values with spin–orbit coupling rest on a further run, with no atom moved. All the others leave it out.", "The hull is built from a list of measured and predicted phases of these elements, in the same method. Most of those were relaxed by a learned potential and then loosely by DFT, which in a few left the potential's cell as it was.", "In our tests the cohesive energies of 22 transition metals missed by 0.4 eV per atom on average, and a compound carries its elements' errors in proportion.", "The states at the Fermi level are averaged over about 0.1 eV.", "A label such as Rh1 counts that element's sites, in the structure's order.", "The formation energy is relative to fcc Rh and fcc Pt."], "structure": {"cell": {"a": 2.701, "c": 11.496}, "sites": [["Rh", "1a", 0, 0, 0], ["Rh", "2g", 0, 0, 0.3272], ["Rh", "2h", 0.5, 0.5, 0.165], ["Pt", "1d", 0.5, 0.5, 0.5]], "relaxed_in": "r²SCAN", "before_relaxation": {"source": "a calculated one from the Alexandria database", "space_group": "P4/mmm", "cell": {"a": 2.732, "c": 11.586}, "sites": [["Rh", "1a", 0, 0, 0], ["Rh", "2g", 0, 0, 0.3279], ["Rh", "2h", 0.5, 0.5, 0.1649], ["Pt", "1d", 0.5, 0.5, 0.5]]}}, "values": {"formation_energy_eV_per_atom": -0.01, "energy_above_hull_meV_per_atom": 7, "cohesive_energy_eV_per_atom": 5.49, "band_gap_eV": 0.0, "states_at_fermi_level_per_eV_per_atom": 1.36, "unenhanced_sommerfeld_coefficient_mJ_per_K2_per_mol_of_atoms": 3.21, "density_g_per_cm3": 14.05, "volume_Å3_per_atom": 13.98, "magnetic_order": "none", "formation_energy_with_spin_orbit_eV_per_atom": -0.012, "band_gap_with_spin_orbit_eV": 0.0, "states_at_fermi_level_with_spin_orbit_per_eV_per_atom": 1.34, "dimensions_of_bonding": 3, "is_polar": false, "nearest_neighbours_Å": {"Rh–Rh": 2.67, "Pt–Pt": 2.7}, "neighbours": {"Rh1": "12 Rh (8 at 2.69 and 4 at 2.70 Å) [cuboctahedron]", "Rh2": "8 Rh (4 at 2.67 and 4 at 2.70 Å) and 4 Pt at 2.76 Å [cuboctahedron]", "Rh3": "12 Rh (4 at 2.67, 4 at 2.69 and 4 at 2.70 Å) [cuboctahedron]", "Pt": "4 Pt at 2.70 Å and 8 Rh at 2.76 Å [cuboctahedron]"}, "lowest_mixture_of_other_formulas": [{"formula": "Rh6Pt", "space_group": "C2/m", "share_of_atoms": 0.778, "formation_energy_eV_per_atom": -0.014, "structure_is_by_analogy": true}, {"formula": "Rh3Pt", "space_group": "I4/mmm", "share_of_atoms": 0.222, "formation_energy_eV_per_atom": -0.023, "structure_is_from": "the Materials Project"}], "energy_above_that_mixture_meV_per_atom": 6}, "notes_on_the_results": {"notes": ["The crystal lies 7 meV per atom above another structure of this formula, one from Alexandria in space group Cmmm. That structure has a formation energy of −0.017 eV per atom and 14.0 Å³ per atom, and is listed with 6 atoms in its primitive cell. On its own mesh of k-points, that structure's gap is zero in r²SCAN.", "No lower state came from starting with parallel or opposed spins."]}, "run_times": {"relaxation_and_ground_state": ["The learned potential PET-MAD, first guess at the structure, which DFT may not use (6 atoms): 11 s on 4 vCPUs (Intel Xeon).", "r²SCAN single point, 21 runs: from 7 s (6 atoms, 392 k-points, light settings) to 50 s (12 atoms, 200 k-points, spin-polarised, light settings) on 4 vCPUs, summing to 5.9 min.", "r²SCAN relaxation (6 atoms, 484 k-points, 5 steps): 12 s on 4 vCPUs (AMD EPYC).", "r²SCAN single point with band energies (6 atoms, 512 k-points, bands at 241 k-points): 20 s on 4 vCPUs (Intel Xeon).", "r²SCAN single point with density of states (6 atoms, 363 k-points, 2,904-point k-mesh for the density of states): 11 s on 4 vCPUs (AMD EPYC).", "r²SCAN+SOC single point with density of states (6 atoms, 363 k-points, 2,904-point k-mesh for the density of states): 17 s on 16 vCPUs (AMD EPYC).", "Together these used 32 vCPU-minutes."]}}